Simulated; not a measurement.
{"formula": "LaAuO3", "space_group": "Pbcm", "property": "electronic permittivity and Born charges", "method": {"name": "HSE06 perturbation theory, with the ions held, on the structure from r²SCAN", "program": "dft", "known_error": "In our tests of HSE06 on 19 crystals without moments, the electronic permittivity was typically 2% from the measured one, and at worst 35% too low."}, "notes": ["Those differ slightly, which adds to the error of any difference between the runs, and can by itself fail a check.", "The indices and the reflectance, at normal incidence, hold well below the gap and above the vibrations, and the polarisability is by Clausius and Mossotti's relation. A single permittivity is a mean over directions, and the single index and the reflectance follow from the mean electronic permittivity. The principal indices are listed lowest first, and the birefringence is their spread.", "Tensors have x along a and y in the plane of a and b, and a Born tensor is that of the atom at its site's listed position, with a row for each direction of the field. An element's sites are numbered in the structure's order.", "The structure's stability wasn't tested in HSE06.", "The values leave out spin–orbit coupling.", "The remaining notes are on the crystal's structure and ground state.", "In our tests on compounds of Rh, Ir, Pd, Pt or Au with oxygen or a halogen, the gap in r²SCAN was typically 30 to 50% narrower than HSE06's, which may itself be too wide."], "caution": "Some of these results are doubtful; see the notes after them.", "structure": {"cell": {"a": 4.045, "b": 13.111, "c": 5.705}, "sites": [["La", "4d", 0.235, 0.0818, 0.25], ["Au", "4d", 0.428, 0.8295, 0.25], ["O", "4c", 0.3311, 0.25, 0], ["O", "8e", 0.2438, 0.5795, 0.5061]], "relaxed_in": "r²SCAN", "starting_structure": "a measured one from the Crystallography Open Database"}, "values": {"electronic_permittivity": 4.8, "refractive_index": 2.19, "principal_refractive_indices": [1.986, 2.175, 2.393], "birefringence": 0.408, "reflectance_below_the_gap": 0.139, "electronic_polarisability_Å3_per_formula_unit": 10.1, "electronic_permittivity_tensor": [[3.94, 0, 0], [0, 4.73, 0], [0, 0, 5.73]], "born_charges_e": [{"site": "La", "mean": 4.4, "tensor": [[4.39, 0.64, 0], [-0.01, 4.38, 0], [0, 0, 4.43]]}, {"site": "Au", "mean": 1.94, "tensor": [[0.74, -0.94, 0], [-1.49, 1.85, 0], [0, 0, 3.23]]}, {"site": "O1", "mean": -1.76, "tensor": [[-0.98, 0, 0], [0, -1.95, -0.6], [0, -0.79, -2.36]]}, {"site": "O2", "mean": -2.29, "tensor": [[-2.07, -0.1, -0.36], [-0.5, -2.14, -0.45], [-0.74, -0.54, -2.65]]}]}, "ground_state": {"method": "r²SCAN", "program": "dft", "energy_above_hull_meV_per_atom": 0, "magnetic_order": "none"}, "notes_on_the_results": {"notes": ["The field's k-mesh was a little too coarse. So HSE06's response is corrected by two thirds of the change that r²SCAN shows from that mesh to a converged one, since HSE06's electronic permittivity changed by about that share in our tests. Uncorrected, the mean electronic permittivity is 4.75."]}, "run_times": {"this_property": ["HSE06 single point (20 atoms, 16 k-points): 24 s on 16 vCPUs (AMD EPYC).", "HSE06 DFPT permittivity and Born charges with their ground state (20 atoms, 16 k-points): 14 min on 16 vCPUs (AMD EPYC).", "r²SCAN DFPT permittivity and Born charges with their ground state (20 atoms, 16 k-points): 72 s on 16 vCPUs (AMD EPYC).", "r²SCAN DFPT permittivity and Born charges with their ground state (20 atoms, 48 k-points, further k-points of its own for the field's response): 32 s on 16 vCPUs (AMD EPYC).", "Together these used 4.3 vCPU-hours."]}}